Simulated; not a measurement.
{"formula": "Mo2IrB2", "space_group": "P4/mbm", "property": "Bader charges", "method": {"name": "r²SCAN, with Bader's analysis of the density", "program": "our DFT code", "known_error": "In our tests on over 100 crystals, our DFT code's and VASP's mean charges of an element differed by 0.01 e in the median, and by about 0.3 e at most, in perchlorates, where our DFT code's match a calculation with all the electrons."}, "notes": ["A Bader charge is not an oxidation state: in a salt it's usually smaller, and in an alloy it also counts how the atoms share the space.", "Our own script averages the atoms' charges, and gives any maximum of the density on a bond between two like atoms of a non-metal or metalloid to those atoms.", "Electrons between the atoms, as in an electride, count as an atom's unless the density has a maximum there.", "The values leave out spin–orbit coupling."], "caution": "The crystal's structure or ground state is in some doubt; see the notes after the results.", "values": {"mean_charges_e": {"Mo": 0.95, "Ir": -0.94, "B": -0.48}, "mean_basin_volumes_Å3": {"Mo": 12.2, "Ir": 16.3, "B": 7.8}}, "structure": {"cell": {"a": 5.517, "c": 3.692}, "sites": [["Mo", "4g", 0.1686, 0.6686, 0], ["Ir", "2b", 0, 0, 0.5], ["B", "4h", 0.384, 0.884, 0.5]], "relaxed_in": "r²SCAN", "starting_structure": "a calculated one from the Alexandria database"}, "ground_state": {"method": "r²SCAN", "program": "our DFT code", "energy_above_hull_meV_per_atom": 57, "magnetic_order": "none"}, "notes_on_the_results": {"notes": ["The remaining notes are on the crystal's structure and ground state.", "Another structure of this formula, a measured one (COD 1510720) in space group Pnnm, lies 13 meV per atom below the crystal."]}, "run_times": {"this_property": ["Our DFT code, r²SCAN single point with Bader charges (10 atoms, 784 k-points): 63 s on 4 vCPUs (Intel Xeon)."]}}